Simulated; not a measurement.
{"formula": "La2TiVO6", "space_group": "P2_1/c", "property": "surface energy and band edges", "of": {"face": "(1 0 -1)", "termination": "O, with O at 0.10 Å and O at 0.77 Å beneath it as cut"}, "method": {"name": "r²SCAN+U (U = 1.4 eV on Ti and 1 eV on V) on a slab, with HSE06 for the band edges that are marked so", "program": "dft", "known_error": "Magnets with a gap are untested, and on ten faces of other crystals ionisation energies were on average 0.8 eV too low in r²SCAN and 0.4 eV off in HSE06, and up to 1.7 and 1.1 too low. No slab in those tests had a U."}, "notes": ["The slab was started in the crystal's magnetic order, and no other was tried at the face.", "The moments are sizes, for each element's outermost atoms, however deep those lie. Each is within a sphere whose radius is about 0.4 of its atom's shortest bond, so a change in that bond at the face changes the value by that alone.", "The cut breaks 13.5 La–O (2.41 to 2.68 Å), 4.5 Ti–O (1.97 Å) and 4.5 V–O (2.10 Å) bonds per nm², besides 4.5 La–O (3.21 Å) contacts, for the two new faces together.", "With a U, the d or f electrons at a face may have several states, and no other was sought.", "The slab is bare and stoichiometric. A learned potential (PET-OMat) chose its cut and starting positions, from which r²SCAN+U relaxed it, with its middle held. A reconstruction may have been missed.", "The remaining notes are on the crystal's structure and ground state.", "In our tests on oxides, the gap in r²SCAN with a U missed measured ones by 0.5 eV on average, and was about as often too wide as too narrow.", "r²SCAN+U can choose the wrong magnetic order, or give one to a crystal that really has none."], "caution": "The crystal's structure or ground state is in some doubt; see the notes after the results.", "structure": {"cell": {"a": 5.577, "b": 5.636, "c": 9.668, "beta": 125.15}, "sites": [["La", "4e", 0.2431, 0.0389, 0.7506], ["Ti", "2a", 0, 0, 0], ["V", "2d", 0.5, 0, 0.5], ["O", "4e", 0.1579, 0.2184, 0.4562], ["O", "4e", 0.2396, 0.7032, 0.4586], ["O", "4e", 0.3223, 0.0203, 0.2419]], "relaxed_in": "r²SCAN+U (U = 1.4 eV on Ti and 1 eV on V)", "starting_structure": "a calculated one from the Alexandria database", "slab": {"atoms": 60, "thickness_A": 16.7, "surface_cell": {"a": 5.64, "b": 7.91, "gamma": 90.0}}}, "values": {"surface_energy_J_per_m2": 1.39, "ionisation_energy_eV": 3.22, "electron_affinity_eV": 2.19, "ionisation_energy_hse06_eV": 3.58, "electron_affinity_hse06_eV": 1.85, "gap_at_face_eV": 1.03, "tensile_surface_stress_averaged_over_directions_N_per_m": 1.3, "outer_atoms_move_out_from_slab_middle_A": {"O": -0.27}, "moment_within_spheres_of_topmost_atoms_μB": {"V": 2.01}, "their_moment_within_spheres_in_the_crystal_μB": {"V": 2.04}}, "ground_state": {"method": "r²SCAN+U", "program": "dft", "energy_above_hull_meV_per_atom": 0, "magnetic_order": "antiferromagnetic"}, "notes_on_the_results": {"notes": ["The remaining notes are on the crystal's structure and ground state.", "The lowest calculated mixture of competing phases rests on the fitted energy of V, with which that metal's compounds are usually off by 0.1 eV for each of its atoms, and seldom by over 0.3. Alloys and other metal-rich compounds of V are left out in r²SCAN+U, and one of them might lower the mixture."]}, "run_times": {"this_property": ["The learned potential PET-OMat, first guess at the structure, which DFT may not use (20 atoms): 10 s on 4 vCPUs (AMD EPYC).", "The learned potential PET-OMat, screening and relaxations of candidate slabs, 4 runs (at most 96 atoms): from 79 s (1 face) to 6.5 min (14 faces) on 16 vCPUs, summing to 11 min.", "r²SCAN+U relaxation in a fixed cell, 7 runs (spin-polarised, cell with vacuum): from 88 s (40 atoms, 9 k-points, 6 steps) to 17 min (60 atoms, 49 k-points, 7 steps) on 16 vCPUs (Intel Xeon), summing to 43 min.", "r²SCAN+U single point, 15 runs (spin-polarised): from 17 s (20 atoms, 60 k-points) to 29 min (60 atoms, 100 k-points, cell with vacuum) on 16 vCPUs, summing to 79 min.", "r²SCAN+U single point with band energies, 3 runs (spin-polarised): from 21 s (20 atoms, 36 k-points, bands at 1 k-point) to 6.3 min (60 atoms, 12 k-points, bands at 29 k-points, cell with vacuum) on 16 vCPUs (Intel Xeon), summing to 11 min.", "HSE06 single point with band energies (20 atoms, 36 k-points, bands at 6 k-points, spin-polarised): 99 s on 16 vCPUs (Intel Xeon).", "HSE06 single point, 3 runs (40 atoms, spin-polarised, cell with vacuum): from 3.9 min (6 k-points) to 18 min (16 k-points) on 16 vCPUs (Intel Xeon), summing to 26 min.", "Together these used 46 vCPU-hours.", "These runs were for 4 cuts of its faces together."]}}